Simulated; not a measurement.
{"formula": "Sr4Bi2O", "space_group": "I4mm", "property": "lattice thermal conductivity", "of": {"temperature_K": 600}, "method": {"name": "the phonons' Boltzmann equation with three-phonon, four-phonon and isotope scattering, and wave-like tunnelling between branches, on forces from r²SCAN+rVV10", "program": "The DFT code, phono3py 4.13 and FourPhonon 1.3, with our own scripts for the force constants", "known_error": "In our tests near 300 K, some in PBEsol, crystals that were too anharmonic for this method or had imaginary modes came out at 0.3 to 4 times the measured value."}, "notes": ["The crystal is taken as perfectly ordered, and any mixing of its elements on one kind of site, as in a solid solution, would usually lower the conductivity, and greatly if their masses differ widely.", "An element's sites are numbered in the order in which the structure lists them.", "Wavevectors q are in the reciprocal axes of the conventional cell.", "The vibrations are calculated without spin–orbit coupling, which can shift them with such heavy atoms.", "The remaining notes are on the crystal's structure and ground state.", "Without spin–orbit coupling, the gap in r²SCAN+rVV10 of a compound of Pb, Bi or Po can be far wider than the real one, as it is in PbTe and Bi₂Te₃.", "With spin–orbit coupling a gap in r²SCAN+rVV10 is usually too narrow, so it needn't be nearer the real one than the gap without."], "caution": "Some of these results are doubtful; see the notes after them.", "structure": {"cell": {"a": 4.995, "c": 17.521}, "sites": [["Sr", "2a", 0, 0, 0], ["Sr", "2a", 0, 0, 0.3353], ["Sr", "4b", 0, 0.5, 0.1631], ["Bi", "2a", 0, 0, 0.5253], ["Bi", "2a", 0, 0, 0.8028], ["O", "2a", 0, 0, 0.1549]], "relaxed_in": "r²SCAN+rVV10", "starting_structure": "a calculated one from the Materials Project"}, "values": {"conductivity_W_per_m_K": null}, "ground_state": {"method": "r²SCAN+rVV10", "program": "dft", "energy_above_hull_meV_per_atom": 0, "magnetic_order": "none"}, "notes_on_the_results": {"notes": ["The conductivity isn't settled, since at 600 K the calculated widths of its phonons are on average 43.3% of their frequencies, counting none as over 100%, and we trust this perturbation theory only up to 8%. Without four-phonon scattering, whose calculated rates are unsure once they are so high, the mean width would be 24.2%. The fitted force constants give no imaginary phonon.", "The solution itself came to 0.43 W/(m K), as a mean over directions. That and the figures below may be far off, and count as no values. In our tests, crystals that were too anharmonic mostly came out at 0.4 to 0.9 times their measured conductivities, but CuI at 4 times. The force constants were fitted to the forces in 148 randomly displaced supercells, with Born charges found by perturbation theory with r²SCAN.", "By direction, the solution came to 0.50 W/(m K) in the plane of a and b, and 0.28 along c.", "The heat capacity is 1.31 MJ/(m³ K). In displacements as large as classical thermal motion's, the cubic forces are 23% of the harmonic ones. The strongest bonds set that figure, which says little of a loosely held atom. Over all the modes, most of which carry little heat, the phonons' widths are on average 43.3% of their frequencies, and would be 24.2% without four-phonon scattering. Four-phonon collisions make 31% of the scattering of those that carry the heat.", "Half of the heat is carried by phonons below 49 cm⁻¹, and nine tenths below 316, in a spectrum that reaches 383 and whose widest gap runs from 253 to 287. Half is carried by free paths of over 2.9 nm, in modes that hold 1.5% of the heat capacity. Half is carried by phonons that are faster than 1.9 km/s, and half by those that live longer than 2.2 ps. These medians follow whichever modes still carry the heat, so more scattering can raise them.", "By frequency, in steps of 50 cm⁻¹ from zero, the shares of the heat are 51, 19, 10, 6, 1, 1 and 8%, with 4% above 350. By branch, counted from the lowest at each wavevector, the first 6 carry 5, 45, 6, 5, 5 and 0%, and the other 15 together 35%.", "These are the 8 modes with the largest shares of the heat on this mesh of 1,350 wavevectors, each with its number of equivalent wavevectors, its frequency, speed and lifetime, and their joint share: branch 2 at q = (1/15, 0, 1/3), ×8, 16 cm⁻¹, 2.1 km/s, 23 ps, 6.6%; branch 2 at q = (1/15, 1/15, 1/3), ×8, 19 cm⁻¹, 2.1 km/s, 21 ps, 5.2%; branch 2 at q = (1/15, 0, 0), ×4, 11 cm⁻¹, 2.4 km/s, 26 ps, 4.2%; branch 2 at q = (2/15, 1/15, 1/3), ×16, 26 cm⁻¹, 2.1 km/s, 8.2 ps, 3.2%; branch 1 at q = (0, 0, 1/3), ×2, 12 cm⁻¹, 1.9 km/s, 31 ps, 2.4%; branch 2 at q = (0, 0, 1/3), ×2, 12 cm⁻¹, 1.9 km/s, 31 ps, 2.4%; branch 3 at q = (1/15, 0, 0), ×4, 17 cm⁻¹, 3.7 km/s, 5.6 ps, 2.2%; branch 2 at q = (2/15, 1/15, 0), ×8, 23 cm⁻¹, 2.2 km/s, 9.7 ps, 2.1%. The modes nearest Γ also stand for the longer waves that the mesh misses, so their shares, and those of the lowest frequencies, depend on the mesh. The four-phonon rates are sampled at random, so the lifetime and share of a mode that is scattered mostly that way can be far off.", "It would be 92% higher without four-phonon scattering, the same with one isotope of each element, and 2% lower by relaxation times, which treat every collision as resisting the flow. The rise without four-phonon scattering is more than those collisions' share suggests, partly since it rests on modes with little other scattering, which are sampled coarsely. Tunnelling between modes gives 31% of it, or 0.13 W/(m K), which is left out of the shares of the heat above. Our own correction for the longest sound waves, which phono3py's mesh samples poorly, gives 7% of the conductivity. In grains of 100 nm, whose walls scatter every phonon, it is 0.39 W/(m K), or 91% as much. Of the heat in those grains, tunnelling aside, half is carried below 58 cm⁻¹ and nine tenths below 324, and the lowest three branches carry 50%. With the bulk crystal's tunnelling, the conductivity within such a grain is 0.47 W/(m K) along a, 0.47 along b and 0.24 along c. Tunnelling isn't calculated again for the mean values without four-phonon scattering, with one isotope of each element and in grains, but is held at 0.13 W/(m K).", "By the fitted force constants, the lowest optical mode at Γ is 55 cm⁻¹, moving the atoms mostly perpendicular to c, with 82% of its kinetic energy on Bi (42% on Bi2 and 40% on Bi1) and 18% on Sr (10% on Sr2); and the lowest mode of the waves that double the cell, at the zone-boundary point q = (0, 0, 1), is 27 cm⁻¹, moving the atoms mostly perpendicular to c, with 59% of its kinetic energy on Bi (31% on Bi1 and 28% on Bi2) and 39% on Sr (24% on Sr3). Under 40 cm⁻¹ the fit can be off by tens of cm⁻¹, and can hide a weak instability.", "At 600 K its phonons are strongly damped. Heat then also shifts their frequencies, which is left out, and can change the value by a third or more.", "A separate calculation of its harmonic spectrum, by frozen waves, found no imaginary mode at its own wavevectors."]}, "run_times": {"this_property": ["Drawing of randomly displaced supercells: 2 s on 4 vCPUs (Intel Xeon).", "r²SCAN+rVV10 single point, 120 runs: from 8 s (28 atoms, 2×2×2 k-mesh) to 23 s (35 atoms, 8 k-points) on 16 vCPUs (AMD EPYC), summing to 27 min.", "r²SCAN+rVV10 single point, 32 runs (21 atoms, 12 k-points): 17 to 27 s each on 4 vCPUs (AMD EPYC), summing to 12 min.", "r²SCAN DFPT permittivity and Born charges with their ground state (7 atoms, 100 k-points, further k-points of its own for the field's response): 29 s on 16 vCPUs (AMD EPYC).", "phono3py and FourPhonon, phonon Boltzmann transport with three-phonon scattering and randomly sampled four-phonon processes, after a fit of force constants to given forces (7 atoms, 1,350 three-phonon q-points): 3.0 min on 16 vCPUs (Intel Xeon).", "Together these used 8.9 vCPU-hours."]}}